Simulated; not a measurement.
{"formula": "Sr2PtZn3Sn4", "space_group": "P-4m2", "property": "relaxed structure and formation energy", "method": {"name": "r²SCAN", "program": "dft", "known_error": "On alloys and other crystals with few anions or none in our tests, it missed measured formation enthalpies by 0.05 eV per atom and volumes by 1.5% on average. Its competing phases and elements may have used any of our builds. Put on one zero, their energies agreed within 0.13 meV per atom in nine of ten, but about one magnetic run in fifty ended in another state."}, "notes": ["A learned potential took the relaxation's first steps, and DFT finished it. No distortion of lower symmetry was looked for, except any that an order of spins or orbitals brings, so the crystal may be unstable against one.", "The values with spin–orbit coupling rest on a further run, with no atom moved. All the others leave it out.", "The hull is built from a list of measured and predicted phases of these elements, in the same method. Most of those were relaxed by a learned potential and then loosely by DFT, which in a few left the potential's cell as it was.", "In our tests the cohesive energies of 22 transition metals missed by 0.4 eV per atom on average, and a compound carries its elements' errors in proportion.", "The states at the Fermi level are averaged over about 0.1 eV.", "A label such as Zn1 counts that element's sites, in the structure's order.", "The formation energy is relative to fcc Sr (ferromagnetic in r²SCAN, unlike the real metal; the moments lower that metal by about 8 meV per Sr atom), fcc Pt, hcp Zn and grey Sn.", "Our list of phases has no other structure of this formula, so none was compared.", "r²SCAN puts grey tin, the reference for Sn, about 0.1 eV per atom too far below white tin, the metal (against the real difference in Mehl et al., arXiv:2010.07168). So a metal's formation energy can be about 0.1 eV too high for each Sn atom, as our fit to measured intermetallics also finds, with a wide scatter. That changes its energy above the hull only where elemental Sn is a competing phase."], "values": {"formation_energy_eV_per_atom": -0.479, "energy_above_hull_meV_per_atom": 59, "cohesive_energy_eV_per_atom": 3.15, "band_gap_eV": 0.0, "states_at_fermi_level_per_eV_per_atom": 0.34, "unenhanced_sommerfeld_coefficient_mJ_per_K2_per_mol_of_atoms": 0.79, "density_g_per_cm3": 7.2, "volume_Å3_per_atom": 24.03, "magnetic_order": "none", "formation_energy_with_spin_orbit_eV_per_atom": -0.471, "band_gap_with_spin_orbit_eV": 0.0, "states_at_fermi_level_with_spin_orbit_per_eV_per_atom": 0.34, "dimensions_of_bonding": 3, "is_polar": false, "nearest_neighbours_Å": {"Zn–Sn": 2.63, "Pt–Sn": 2.7, "Sr–Pt": 3.51}, "neighbours": {"Sr": "2 Pt at 3.51 Å, 6 Zn (2 at 3.51 and 4 at 3.57 Å) and 8 Sn (4 at 3.52 and 4 at 3.73 Å) [1 more Sn at 4.00 Å]", "Pt": "4 Sn at 2.70 Å, 4 Zn at 3.29 Å and 4 Sr at 3.51 Å", "Zn1": "4 Sn at 2.70 Å, 4 Pt at 3.29 Å and 4 Sr at 3.51 Å", "Zn2": "5 Sn (1 at 2.63 and 4 at 2.79 Å) and 4 Sr at 3.57 Å", "Sn1 and Sn2": "4 Zn at 2.79 Å, 4 Sn at 3.29 Å and 4 Sr at 3.73 Å [distorted cuboctahedron]", "Sn3": "3 Zn (1 at 2.63 and 2 at 2.70 Å), 2 Pt at 2.70 Å and 4 Sr at 3.52 Å [1 more Sr at 4.00 Å]"}, "lowest_mixture_of_other_formulas": [{"formula": "SrSn2", "space_group": "P6_3mc", "share_of_atoms": 0.6, "formation_energy_eV_per_atom": -0.604, "structure_is_by_analogy": true}, {"formula": "PtZn3", "space_group": "I4/mmm", "share_of_atoms": 0.4, "formation_energy_eV_per_atom": -0.441, "structure_is_from": "the Materials Project"}], "energy_above_that_mixture_meV_per_atom": 59}, "structure": {"cell": {"a": 4.659, "c": 11.07}, "sites": [["Sr", "2g", 0, 0.5, 0.2371], ["Pt", "1a", 0, 0, 0], ["Zn", "1b", 0.5, 0.5, 0], ["Zn", "2g", 0, 0.5, 0.6382], ["Sn", "1c", 0.5, 0.5, 0.5], ["Sn", "1d", 0, 0, 0.5], ["Sn", "2g", 0, 0.5, 0.876]], "relaxed_in": "r²SCAN", "before_relaxation": {"source": "a calculated one from the Alexandria database", "space_group": "P-4m2", "cell": {"a": 4.689, "c": 11.227}, "sites": [["Sr", "2g", 0, 0.5, 0.2367], ["Pt", "1a", 0, 0, 0], ["Zn", "1b", 0.5, 0.5, 0], ["Zn", "2g", 0, 0.5, 0.6396], ["Sn", "1c", 0.5, 0.5, 0.5], ["Sn", "1d", 0, 0, 0.5], ["Sn", "2g", 0, 0.5, 0.8756]]}}, "notes_on_the_results": {"notes": ["No lower state came from starting with parallel spins."]}, "run_times": {"relaxation_and_ground_state": ["The learned potential PET-MAD, first guess at the structure, which DFT may not use (10 atoms): 11 s on 4 vCPUs (AMD EPYC).", "r²SCAN single point, 5 runs (10 atoms): from 12 s (128 k-points, light settings) to 31 s (384 k-points) on 4 vCPUs (AMD EPYC), summing to 97 s.", "r²SCAN relaxation, 2 runs (10 atoms, 5 steps): 14 s (192 k-points) and 19 s (384 k-points) on 16 vCPUs (AMD EPYC).", "r²SCAN single point with band energies (10 atoms, 196 k-points, bands at 93 k-points): 14 s on 16 vCPUs (AMD EPYC).", "r²SCAN single point with density of states (10 atoms, 147 k-points, 1,176-point k-mesh for the density of states): 13 s on 16 vCPUs (AMD EPYC).", "r²SCAN+SOC single point with density of states (10 atoms, 147 k-points, 1,176-point k-mesh for the density of states): 35 s on 16 vCPUs (AMD EPYC).", "Together these used 33 vCPU-minutes."]}}